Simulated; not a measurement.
{"formula": "Cu4HfS4", "space_group": "I-42m", "property": "phonon spectrum", "method": {"name": "harmonic phonons by finite displacements in r²SCAN", "program": "The DFT code for the forces and phonopy 4.13 for the interpolation, with our own scripts for the force constants and sums", "known_error": "In our tests of r²SCAN on insulators without moments, the highest optical frequency at Γ, without any longitudinal shift, was typically 1.3% from the measured one (91 crystals) and the entropy at 298 K 1.2% (62), with nine in ten within about 6 and 4%, but one soft polar mode was 30% too low."}, "notes": ["The force constants are from frozen waves at 4 distinct wavevectors, on a superlattice that is at least 11 Å across.", "The LO–TO splitting is from Born charges and ε∞ found by perturbation theory with r²SCAN.", "The sums over the modes are given whether or not the crystal survives to each temperature, and leave out anharmonicity and thermal expansion.", "An instability between the calculated wavevectors could be missed, as could a weak one to a uniform strain.", "The Debye temperature is that of a Debye spectrum with the same mean frequency, and can lie far from the usual one, which rests on the sound waves.", "The dispersion's lines are in the reciprocal axes of the conventional cell, and run from Γ up to the wave that doubles the primitive cell. A point with * is interpolated, which is least sure for the lowest branches, and can make a real mode imaginary. At ζ = 0 the longitudinal modes have their shift for that direction.", "Wavevectors q are in the reciprocal axes of the conventional cell.", "The values leave out spin–orbit coupling.", "The remaining notes are on the crystal's structure and ground state.", "r²SCAN puts Cu's and Ag's filled d levels too high, so such a compound's gap is typically 0.6 to 1.1 eV too narrow, and can close."], "structure": {"cell": {"a": 5.525, "c": 10.73}, "sites": [["Cu", "4c", 0, 0.5, 0], ["Cu", "4e", 0, 0, 0.2596], ["Hf", "2a", 0, 0, 0], ["S", "8i", 0.2501, 0.2501, 0.3724]], "relaxed_in": "r²SCAN", "starting_structure": "a calculated one from the Alexandria database"}, "values": {"has_imaginary_modes": false, "highest_frequency_cm-1": 423, "optical_frequencies_at_gamma_cm-1": [64, 64, 78, 89, 92, 92, 122, 122, 122, 157, 178, 178, 198, 199, 199, 206, 206, 226, 231, 234, 406, 406, 408, 419], "frequencies_at_zone_boundary_cm-1": {"q = (1/2, 1/2, 0)": [45, 50, 56, 69, 71, 81, 103, 106, 108, 126, 142, 146, 148, 154, 160, 180, 191, 200, 203, 208, 224, 233, 246, 406, 410, 414, 416], "q = (0, 0, 1)": [51, 51, 64, 64, 74, 84, 91, 91, 102, 120, 120, 133, 140, 180, 180, 188, 188, 206, 211, 211, 214, 216, 244, 407, 407, 408, 423], "q = (1/2, 0, 1/2)": [55, 56, 65, 68, 71, 86, 95, 96, 115, 116, 127, 134, 154, 158, 176, 185, 197, 203, 208, 217, 225, 229, 229, 404, 406, 414, 418]}, "dispersion_cm-1": {"(ζ, 0, 0)": {"ζ = 0": [0, 0, 0, 64, 65, 78, 89, 92, 93, 122, 122, 123, 157, 178, 178, 198, 199, 202, 206, 211, 226, 231, 234, 406, 408, 417, 419], "ζ = 1/2*": [53, 58, 64, 66, 76, 83, 95, 97, 113, 119, 120, 140, 154, 157, 175, 184, 200, 201, 212, 214, 225, 228, 230, 403, 406, 414, 418], "ζ = 1": [51, 51, 64, 64, 74, 84, 91, 91, 102, 120, 120, 133, 140, 180, 180, 188, 188, 206, 211, 211, 214, 216, 244, 407, 407, 408, 423]}, "(ζ, ζ, 0)": {"ζ = 0": [0, 0, 0, 64, 65, 78, 89, 92, 93, 122, 122, 123, 157, 178, 178, 198, 199, 202, 206, 211, 226, 231, 234, 406, 408, 417, 419], "ζ = 1/4*": [48, 48, 60, 63, 69, 80, 97, 97, 107, 116, 126, 128, 159, 167, 170, 188, 193, 203, 207, 215, 223, 229, 239, 405, 407, 413, 420], "ζ = 1/2": [45, 50, 56, 69, 71, 81, 103, 106, 108, 126, 142, 146, 148, 154, 160, 180, 191, 200, 203, 208, 224, 233, 246, 406, 410, 414, 416]}, "(0, 0, ζ)": {"ζ = 0": [0, 0, 0, 64, 64, 78, 90, 92, 92, 122, 122, 123, 158, 178, 178, 199, 199, 206, 206, 206, 226, 231, 234, 406, 406, 418, 419], "ζ = 1/2*": [35, 35, 64, 64, 64, 76, 92, 92, 92, 121, 121, 123, 154, 179, 179, 193, 193, 207, 209, 209, 213, 228, 240, 406, 406, 411, 422], "ζ = 1": [51, 51, 64, 64, 74, 84, 91, 91, 102, 120, 120, 133, 140, 180, 180, 188, 188, 206, 211, 211, 214, 216, 244, 407, 407, 408, 423]}}, "density_of_states": {"bin_width_cm-1": 25, "percent_of_modes": [0, 2, 16, 10, 11, 6, 9, 10, 14, 7, 0, 0, 0, 0, 0, 0, 15]}, "mean_frequency_cm-1": 181, "mean_frequency_by_element_cm-1": {"Cu": 111, "Hf": 149, "S": 259}, "debye_temperature_of_the_mean_frequency_K": 347, "widest_gap_cm-1": 157, "branch_groups": [{"branches": 23, "range_cm-1": [0, 246], "kinetic_energy_percent": {"Cu": 52, "S": 37, "Hf": 12}}, {"branches": 4, "range_cm-1": [403, 423], "kinetic_energy_percent": {"S": 90}}], "zero_point_energy_meV_per_atom": 33.7, "vibrational_free_energy_meV_per_atom": {"50 K": 33, "100 K": 29, "200 K": 9, "298 K": -22, "600 K": -157, "1000 K": -396}, "vibrational_entropy_J_per_K_mol_atoms": {"50 K": 4.3, "100 K": 12.4, "200 K": 25.2, "298 K": 34.1, "600 K": 50.7, "1000 K": 63.3}, "isochoric_heat_capacity_J_per_K_mol_atoms": {"50 K": 7.9, "100 K": 15.4, "200 K": 21.1, "298 K": 23.0, "600 K": 24.4, "1000 K": 24.8}, "isochoric_specific_heat_at_298_K_J_per_g_K": 0.369, "mean_on_site_force_constant_N_per_m": {"Cu": 56, "Hf": 342, "S": 148}, "rms_displacement_along_one_axis_at_298_K_Å": {"Cu": 0.129, "Hf": 0.072, "S": 0.095}, "rms_displacement_along_one_axis_at_0_K_Å": {"Cu": 0.054, "Hf": 0.03, "S": 0.051}, "rms_displacement_by_axis_at_298_K_Å": {"Cu": {"c": 0.127, "perpendicular to c": 0.129}, "Hf": {"c": 0.078, "perpendicular to c": 0.069}, "S": {"c": 0.097, "perpendicular to c": 0.094}}}, "ground_state": {"method": "r²SCAN", "program": "dft", "energy_above_hull_meV_per_atom": 57, "magnetic_order": "none"}, "notes_on_the_results": {"notes": ["The optical frequencies at Γ are without the shift of the longitudinal modes, which takes none above the highest.", "The zone's boundary is listed only where a wave doubles the cell. The softest mode there has 79% of its kinetic energy on Cu and 21% on S, and moves the atoms mostly perpendicular to c. Cu moves furthest."]}, "run_times": {"this_property": ["r²SCAN single point, 11 runs (9 atoms, 128 k-points): 10 to 25 s each on 4 vCPUs (AMD EPYC), summing to 3.6 min.", "r²SCAN single point, 29 runs (18 atoms, 64 k-points): 10 to 20 s each on 16 vCPUs (AMD EPYC), summing to 7.4 min.", "r²SCAN DFPT permittivity and Born charges with their ground state (9 atoms, 5×5×5 k-mesh, further k-points of its own for the field's response): 16 s on 16 vCPUs (AMD EPYC).", "phonopy, phonon spectrum and thermal properties from given force constants (9 atoms): 3 s on 4 vCPUs (AMD EPYC).", "phonopy, phonon density of states from given force constants (9 atoms): 3 s on 4 vCPUs (AMD EPYC).", "phonopy, phonon dispersion from given force constants (9 atoms): 2 s on 4 vCPUs (AMD EPYC).", "Together these used 2.3 vCPU-hours."]}}